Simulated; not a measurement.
{"formula": "PaRuGa2", "space_group": "P2_1/m", "property": "orbital make-up of the electronic states", "method": {"name": "r²SCAN, with Löwdin's projections of the states", "program": "our DFT code", "known_error": "In our tests on 61 crystals, our DFT code and VASP agreed within 0.05 eV on a centre and 1 point on a share nine times in ten, but another choice of orbitals often changes a share by 10 to 60% of itself, and typically moves a centre by 0.1 eV, or by 0.3 for an early metal's d and 0.7 for a metal's p."}, "notes": ["Our DFT code projects the states on free atoms' orbitals, made orthogonal by Löwdin's method, and our own script averages over energy, so counts and shares are approximate.", "A shell's centre is the mean energy of the middle 80% of its filled states, over all its element's atoms, and its marks are the means around their 10% and 90% points. Its count includes its share of the bonds, so a formally empty shell has one too.", "Energies are from the Fermi level, and states are counted down to −12 eV, or −17 for Pa 6d, Ga 4s and Ga 4p. A shell may have gaps between its marks, so its centre is a mean and needn't be a level. Weight in a distant band can pull a mark far out, and the centre too.", "In reality the 5f states of Pa are much changed by spin–orbit coupling and by correlation, which are left out, so their figures are only a rough guide.", "Densities of states are of both spins, and are converged to about 5%, except beside narrow peaks and in dips. Those at the Fermi level are averaged over about 0.1 eV, so beside a steep edge they take in its tail.", "The rest of the states lies in shells that aren't named, such as most elements' outer s, or in no orbital, as between the atoms. Most metals' empty p shells aren't projected on, so their neighbours' counts and shares take in part of that weight.", "The d shell of Pa is wide enough to take in part of the neighbours' states, so its weight in the filled states and at the Fermi level can be too high.", "The remaining notes are on the crystal's structure and ground state.", "Few compounds of Pa have been made, so a missing competing phase is likelier than usual.", "DFT can miss strong correlation in the 5f bands of protactinium, so the real states at the Fermi level may be quite different."], "values": {"filled_shells": {"Pa 6d": {"electrons_per_atom": 3.1, "centre_eV": -3.45, "lower_mark_eV": -7.5, "upper_mark_eV": -0.7}, "Pa 5f": {"electrons_per_atom": 1.7, "centre_eV": -1.58, "lower_mark_eV": -3.8, "upper_mark_eV": -0.2}, "Ru 4d": {"electrons_per_atom": 7.2, "centre_eV": -2.89, "lower_mark_eV": -4.7, "upper_mark_eV": -1.3}, "Ga 4s": {"electrons_per_atom": 0.9, "centre_eV": -7.15, "lower_mark_eV": -9.1, "upper_mark_eV": -2.8}, "Ga 4p": {"electrons_per_atom": 1.9, "centre_eV": -3.35, "lower_mark_eV": -7.2, "upper_mark_eV": -0.9}}, "states_at_the_fermi_level_per_eV_per_atom": 0.67, "mean_states_per_eV_per_atom_in_ranges_from_the_fermi_level": {"−1.5 to 0 eV": 0.56, "−0.3 to 0 eV": 0.71, "0 to 0.3 eV": 0.65, "0 to 1.5 eV": 1.82}, "shares_at_the_fermi_level_percent": {"Pa 5f": 43, "Pa 6d": 19, "Ga 4p": 17, "Ru 4d": 11, "Ga 4s": 5, "the rest": 5}, "states_at_the_fermi_level_per_eV_per_atom_of_its_element": {"Pa 6d": 0.52, "Pa 5f": 1.14, "Ru 4d": 0.31, "Ga 4s": 0.071, "Ga 4p": 0.22}}, "structure": {"cell": {"a": 4.418, "b": 6.904, "c": 5.026, "beta": 109.1}, "sites": [["Pa", "2e", 0.0557, 0.25, 0.1702], ["Ru", "2e", 0.8766, 0.25, 0.6415], ["Ga", "4f", 0.4027, 0.0523, 0.7362]], "relaxed_in": "r²SCAN", "starting_structure": "a calculated one from the Open Quantum Materials Database"}, "ground_state": {"method": "r²SCAN", "program": "our DFT code", "energy_above_hull_meV_per_atom": 4, "magnetic_order": "none"}, "notes_on_the_results": {"notes": ["Within 1.5 eV of the Fermi level the density of states, per eV and atom and averaged over about 0.1 eV, is highest (2.88) at +0.80 eV. Within 1.5 eV of the Fermi level it is lowest (0.37) at −0.60 eV."]}, "run_times": {"this_property": ["Our DFT code, r²SCAN single point with density of states (8 atoms, 360 k-points, 2,240-point k-mesh for the density of states): 20 s on 16 vCPUs (AMD EPYC)."]}}